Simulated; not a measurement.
{"formula": "Sc3RhN", "space_group": "Cmcm", "property": "orbital make-up of the electronic states", "method": {"name": "r²SCAN, with Löwdin's projections of the states", "program": "our DFT code", "known_error": "In our tests on 61 crystals, our DFT code and VASP agreed within 0.05 eV on a centre and 1 point on a share nine times in ten, but another choice of orbitals often changes a share by 10 to 60% of itself, and typically moves a centre by 0.1 eV, or by 0.3 for an early metal's d and 0.7 for a metal's p."}, "notes": ["Our DFT code projects the states on free atoms' orbitals, made orthogonal by Löwdin's method, and our own script averages over energy, so counts and shares are approximate.", "A shell's centre is the mean energy of the middle 80% of its filled states, over all its element's atoms, and its marks are the means around their 10% and 90% points. Its count includes its share of the bonds, so a formally empty shell has one too.", "What a shell has below the lowest energy that is counted, as in the 2s bands of N, O and F, is left out, so its count can be short.", "Energies are from the Fermi level, and states are counted down to −12 eV. A shell may have gaps between its marks, so its centre is a mean and needn't be a level. Weight in a distant band can pull a mark far out, and the centre too.", "Densities of states are of both spins, and are converged to about 5%, except beside narrow peaks and in dips. Those at the Fermi level are averaged over about 0.1 eV, so beside a steep edge they take in its tail.", "The rest of the states lies in shells that aren't named, such as most elements' outer s, or in no orbital, as between the atoms. Most metals' empty p shells aren't projected on, so their neighbours' counts and shares take in part of that weight.", "The d shell of Sc is wide enough to take in part of the neighbours' states, so its weight in the filled states and at the Fermi level can be too high."], "values": {"filled_shells": {"Sc 3d": {"electrons_per_atom": 1.7, "centre_eV": -2.26, "lower_mark_eV": -4.5, "upper_mark_eV": -0.3}, "Rh 4d": {"electrons_per_atom": 8.5, "centre_eV": -2.69, "lower_mark_eV": -3.4, "upper_mark_eV": -1.9}, "N 2p": {"electrons_per_atom": 4.3, "centre_eV": -4.03, "lower_mark_eV": -5.0, "upper_mark_eV": -2.6}}, "states_at_the_fermi_level_per_eV_per_atom": 0.4, "mean_states_per_eV_per_atom_in_ranges_from_the_fermi_level": {"−1.5 to 0 eV": 0.45, "−0.3 to 0 eV": 0.58, "0 to 0.3 eV": 0.53, "0 to 1.5 eV": 0.71}, "shares_at_the_fermi_level_percent": {"Sc 3d": 76, "Rh 4d": 7, "N 2p": 1, "the rest": 16}, "states_at_the_fermi_level_per_eV_per_atom_of_its_element": {"Sc 3d": 0.51, "Rh 4d": 0.13, "N 2p": 0.027}}, "structure": {"cell": {"a": 3.247, "b": 11.666, "c": 8.517}, "sites": [["Sc", "4c", 0, 0.0538, 0.25], ["Sc", "8f", 0, 0.3719, 0.0529], ["Rh", "4c", 0, 0.7406, 0.25], ["N", "4a", 0, 0, 0]], "relaxed_in": "r²SCAN", "starting_structure": "a calculated one from the Alexandria database"}, "ground_state": {"method": "r²SCAN", "program": "our DFT code", "energy_above_hull_meV_per_atom": null, "magnetic_order": "antiferromagnetic"}, "notes_on_the_results": {"notes": ["Within 1.5 eV of the Fermi level the density of states, per eV and atom and averaged over about 0.1 eV, is highest (1.14) at +0.50 eV. It stays above half of that from +0.12 to +0.83 eV. Within 1.5 eV of the Fermi level it is lowest (0.17) at the lower end of that range.", "The remaining notes are on the crystal's structure and ground state.", "The spin density's absolute value adds up to 0.63 μB per formula unit, and the moments within atomic spheres, without their signs, to 0.05. Before it's relaxed, this state lies 1.9 meV per atom below the one without spin, and 1.9 on a finer k-mesh. DFT often gives a metal weak moments that the real one lacks, so this one's may not be real.", "The energy above the hull has no value, since the competing phases weren't searched for spins that no one atom holds, which could lower them too. The crystal's state without spin lies at least 99 meV per atom above the hull, by our list of measured and predicted phases in the same method, and perhaps much more."]}, "run_times": {"this_property": ["Our DFT code, r²SCAN single point with density of states (10 atoms, 484 k-points, 3,528-point k-mesh for the density of states, spin-polarised): 23 min on 4 vCPUs (Intel Xeon).", "Our DFT code, r²SCAN single point with density of states (10 atoms, 484 k-points, 3,528-point k-mesh for the density of states, spin-polarised): 5.5 min on 16 vCPUs (Intel Xeon).", "Together these used 3.0 vCPU-hours."]}}